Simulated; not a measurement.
{"formula": "Na3Y3NpS8", "space_group": "R-3m", "property": "orbital make-up of the electronic states", "method": {"name": "r²SCAN, with Löwdin's projections of the states", "program": "our DFT code", "known_error": "In our tests on 61 crystals, our DFT code and VASP agreed within 0.05 eV on a centre and 1 point on a share nine times in ten, but another choice of orbitals often changes a share by 10 to 60% of itself, and typically moves a centre by 0.1 eV, or by 0.3 for an early metal's d and 0.7 for a metal's p."}, "notes": ["Our DFT code projects the states on free atoms' orbitals, made orthogonal by Löwdin's method, and our own script averages over energy, so counts and shares are approximate.", "A shell's centre is the mean energy of the middle 80% of its filled states, over all its element's atoms, and its marks are the means around their 10% and 90% points. Its count includes its share of the bonds, so a formally empty shell has one too.", "In reality the 5f states of Np are much changed by spin–orbit coupling and by correlation, which are left out, so their figures are only a rough guide.", "The shares of the highest filled and the lowest empty state are means over any states that are degenerate with them. Those within 0.3 eV can differ, since a flatter band nearby can outweigh that state.", "The rest of the states lies in shells that aren't named, such as most elements' outer s, or in no orbital, as between the atoms. Most metals' empty p shells aren't projected on, so their neighbours' counts and shares take in part of that weight.", "The d shells of Y and Np are wide enough to take in part of the neighbours' states, so their weight in the filled states can be too high.", "The remaining notes are on the crystal's structure and ground state.", "A partly filled 5f shell has several states in r²SCAN, and a calculation can end in one that is up to 0.1 eV per atom above the lowest, with another gap and another ranking of the magnetic orders.", "The ground state's moments on neptunium are the spins alone, without the orbital moments that spin–orbit coupling brings. The real moments on neptunium, and their order, may be quite different, or they may vanish.", "r²SCAN puts the filled 5f levels of neptunium too high and the empty ones too low, so the real gap may be much wider than r²SCAN's.", "With spin–orbit coupling a gap in r²SCAN is usually too narrow, so it needn't be nearer the real one than the gap without.", "r²SCAN can choose the wrong magnetic order, or give one to a crystal that really has none."], "structure": {"cell": {"a": 7.976, "c": 19.901}, "sites": [["Na", "9d", 0.5, 0, 0.5], ["Y", "9e", 0.5, 0, 0], ["Np", "3a", 0, 0, 0], ["S", "6c", 0, 0, 0.2574], ["S", "18h", 0.164, 0.836, 0.0741]], "relaxed_in": "r²SCAN", "starting_structure": "a calculated one from the Alexandria database"}, "values": {"filled_shells": {"Y 4d": {"electrons_per_atom": 1.7, "centre_eV": null, "lower_mark_eV": null, "upper_mark_eV": -1.4}, "Np 6d": {"electrons_per_atom": 2.3, "centre_eV": null, "lower_mark_eV": null, "upper_mark_eV": -1.8}, "Np 5f": {"electrons_per_atom": 3.9, "centre_eV": -0.48, "lower_mark_eV": -1.8, "upper_mark_eV": -0.1}, "S 3p": {"electrons_per_atom": 4.8, "centre_eV": -1.93, "lower_mark_eV": -3.1, "upper_mark_eV": -0.9}}, "shares_within_0.3_eV_of_the_valence_band_top_percent": {"Np 5f": 81, "S 3p": 16, "Y 4d": 2, "the rest": 1}, "shares_within_0.3_eV_of_the_conduction_band_bottom_percent": {"Np 5f": 78, "S 3p": 10, "Y 4d": 9, "the rest": 2}, "shares_of_the_highest_filled_state_percent": {"Np 5f": 78, "S 3p": 20, "Y 4d": 1, "the rest": 1}, "shares_of_the_lowest_empty_state_percent": {"Np 5f": 80, "Y 4d": 11, "S 3p": 7, "the rest": 2}}, "ground_state": {"method": "r²SCAN", "program": "our DFT code", "energy_above_hull_meV_per_atom": 14, "magnetic_order": "antiferromagnetic"}, "notes_on_the_results": {"notes": ["Part of Y 4d lies far down, among the s bands, which pull its lower mark down to −11.5 eV, and can pull its centre too, which comes out at −3.22 eV, so neither is given as a value.", "Part of Np 6d lies far down, among the s bands, which pull its lower mark down to −11.8 eV, and can pull its centre too, which comes out at −4.07 eV, so neither is given as a value.", "Energies are from the valence-band top, and states are counted down to −12 eV, or −17 for Y 4d, Np 6d and S 3p. A shell may have gaps between its marks, so its centre is a mean and needn't be a level. Weight in a distant band can pull a mark far out, and the centre too."]}, "run_times": {"this_property": ["Our DFT code, r²SCAN single point with density of states (30 atoms, 36 k-points, 245-point k-mesh for the density of states, spin-polarised): 3.3 min on 16 vCPUs (Intel Xeon)."]}}